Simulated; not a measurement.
{"formula": "Mg2Cd3TeS4", "space_group": "I-4m2", "property": "lattice thermal conductivity", "of": {"temperature_K": 300}, "method": {"name": "the phonons' Boltzmann equation with three-phonon, four-phonon and isotope scattering, and wave-like tunnelling between branches, on forces from r²SCAN+rVV10", "program": "The DFT code, phono3py 4.13 and FourPhonon 1.3, with our own scripts for the force constants", "known_error": "In our test of r²SCAN near 300 K on 44 crystals that are bonded in three dimensions, it lay typically 13% above single crystals' measured values and 50% above polycrystals', and one in ten was off by a factor of 2."}, "notes": ["Mg and Cd are ordered here on sites with like surroundings, over which a real sample may mix them at random. The conductivity is the ordered model's. Scattering by disorder is left out, so the disordered alloy's may be several times lower, above all where it mixes unlike masses.", "The conductivity is a mean over directions, for the perfect lattice as it is at 0 K, whether or not that survives to this temperature.", "The force constants were fitted to the forces in 128 randomly displaced supercells, with Born charges found by perturbation theory with r²SCAN.", "The strongest bonds set the cubic forces' share, which says little of a loosely held atom.", "The carriers' medians are weighted by the heat that each mode carries, and that of the free path needn't be the product of the other two. These medians follow whichever modes still carry the heat, so more scattering can raise them.", "The carriers' speed along a direction is only its part that way, and the figures that name no direction are of the mean.", "Branches are counted from the lowest at each wavevector.", "The phonons' mesh has 1,014 wavevectors, and a listed mode's share of the heat is that of all its equivalent wavevectors together. The modes nearest Γ also stand for the longer waves that the mesh misses, so their shares, and those of the lowest frequencies, depend on the mesh. The four-phonon rates are sampled at random, so the lifetime and share of a mode that is scattered mostly that way can be far off.", "Tunnelling between branches is in the conductivity, and is left out of the shares of the heat and of the medians.", "The grains' walls are taken to scatter every phonon. The values by axis within one grain have the bulk crystal's tunnelling.", "An element's sites are numbered in the order in which the structure lists them.", "Wavevectors q are in the reciprocal axes of the conventional cell.", "The values leave out spin–orbit coupling.", "The remaining notes are on the crystal's structure and ground state.", "The gap in r²SCAN+rVV10 is typically 20 to 30% too narrow, by our tests."], "values": {"conductivity_W_per_m_K": 3.7, "conductivity_by_axis_W_per_m_K": {"a": 4.7, "b": 4.7, "c": 1.7}, "isotopically_pure_conductivity_W_per_m_K": 3.8, "conductivity_in_100_nm_grains_W_per_m_K": 2.5, "conductivity_by_axis_within_one_100_nm_grain_W_per_m_K": {"a": 3.4, "b": 3.4, "c": 0.65}, "frequency_below_which_heat_is_carried_in_100_nm_grains_cm-1": {"50%": 59, "90%": 165}, "percent_of_heat_by_the_lowest_three_branches_in_100_nm_grains": 33, "lattice_thermal_diffusivity_mm2_per_s": 2.5, "isochoric_heat_capacity_MJ_per_m3_K": 1.48, "heat_carriers": {"median_free_path_nm": 22, "median_speed_km_per_s": 1.9, "median_lifetime_ps": 15, "percent_of_heat_capacity_that_carries_half_the_heat": 2.8}, "heat_carriers_along_the_best_direction": {"median_speed_km_per_s": 1.5, "median_lifetime_ps": 12, "percent_of_heat_capacity_that_carries_half_the_heat": 1.9}, "heat_carriers_along_the_worst_direction": {"median_speed_km_per_s": 1.7, "median_lifetime_ps": 150, "percent_of_heat_capacity_that_carries_half_the_heat": 0.04}, "frequency_below_which_heat_is_carried_cm-1": {"50%": 40, "90%": 135}, "percent_of_heat_by_frequency_cm-1": {"0 to 20": 21, "20 to 40": 29, "40 to 60": 14, "60 to 80": 7, "80 to 100": 4, "100 to 120": 11, "120 to 140": 5, "140 to 160": 2, "160 to 180": 2, "180 to 200": 1, "over 200": 4}, "percent_of_heat_by_branch": {"1": 17, "2": 22, "3": 9, "4": 5, "5": 5, "6": 5, "7 to 30": 36}, "modes_that_carry_the_most_heat": [{"branch": 2, "at": "q = (1/13, 0, 0)", "equivalent_wavevectors": 4, "frequency_cm-1": 15, "speed_km_per_s": 2.5, "lifetime_ps": 180, "percent_of_heat": 4.5}, {"branch": 3, "at": "q = (0, 0, 1/3)", "equivalent_wavevectors": 2, "frequency_cm-1": 15, "speed_km_per_s": 3.8, "lifetime_ps": 220, "percent_of_heat": 3.1}, {"branch": 3, "at": "q = (1/13, 0, 0)", "equivalent_wavevectors": 4, "frequency_cm-1": 27, "speed_km_per_s": 3.8, "lifetime_ps": 51, "percent_of_heat": 2.8}, {"branch": 2, "at": "q = (1/13, 0, 1/3)", "equivalent_wavevectors": 8, "frequency_cm-1": 13, "speed_km_per_s": 1.7, "lifetime_ps": 160, "percent_of_heat": 2.7}, {"branch": 2, "at": "q = (1/13, 1/13, 0)", "equivalent_wavevectors": 4, "frequency_cm-1": 20, "speed_km_per_s": 2.0, "lifetime_ps": 150, "percent_of_heat": 1.8}, {"branch": 1, "at": "q = (0, 0, 1/3)", "equivalent_wavevectors": 2, "frequency_cm-1": 9, "speed_km_per_s": 2.2, "lifetime_ps": 380, "percent_of_heat": 1.8}, {"branch": 2, "at": "q = (0, 0, 1/3)", "equivalent_wavevectors": 2, "frequency_cm-1": 9, "speed_km_per_s": 2.2, "lifetime_ps": 380, "percent_of_heat": 1.8}, {"branch": 2, "at": "q = (2/13, 0, 1/3)", "equivalent_wavevectors": 8, "frequency_cm-1": 26, "speed_km_per_s": 2.6, "lifetime_ps": 60, "percent_of_heat": 1.8}], "heat_capacity_weighted_anharmonic_linewidth_percent_of_frequency": 2.0, "cubic_forces_at_classical_thermal_displacements_percent_of_harmonic": 23, "four_phonon_percent_of_heat_carrying_phonons_scattering": 21, "tunnelling_percent_of_conductivity": 3}, "structure": {"cell": {"a": 4.211, "c": 28.906}, "sites": [["Mg", "4e", 0, 0, 0.4066], ["Cd", "2a", 0, 0, 0], ["Cd", "4e", 0, 0, 0.1875], ["Te", "2c", 0, 0.5, 0.25], ["S", "4f", 0, 0.5, 0.0495], ["S", "4f", 0, 0.5, 0.6375]], "relaxed_in": "r²SCAN+rVV10", "starting_structure": "a calculated one, made by putting other elements into a structure from the Materials Project or the Crystallography Open Database and relaxing it with the learned potential PET-OMat"}, "ground_state": {"method": "r²SCAN+rVV10", "program": "dft", "energy_above_hull_meV_per_atom": 51, "magnetic_order": "none"}, "notes_on_the_results": {"notes": ["The conductivity would be 42% higher without four-phonon scattering, and 4% lower in the relaxation-time approximation.", "Our own correction for the longest sound waves, which phono3py's mesh samples poorly, gives 8% of the conductivity.", "Tunnelling isn't calculated again for the mean values without four-phonon scattering, with one isotope of each element and in grains, but is held at 0.11 W/(m K).", "By the fitted force constants, the lowest optical mode at Γ is 30 cm⁻¹, moving the atoms mostly perpendicular to c, with 65% of its kinetic energy on Cd (62% on Cd2) and 24% on Te; and the lowest mode of the waves that double the cell, at the zone-boundary point q = (0, 0, 1), is 21 cm⁻¹, moving the atoms mostly perpendicular to c, with 54% of its kinetic energy on Cd (40% on Cd2 and 14% on Cd1), 31% on Te and 11% on S. Under 40 cm⁻¹ the fit can be off by tens of cm⁻¹, and can hide a weak instability.", "A separate calculation of its harmonic spectrum, by frozen waves, found no imaginary mode at its own wavevectors."]}, "run_times": {"this_property": ["Drawing of randomly displaced supercells: 1 s on 4 vCPUs (AMD EPYC).", "r²SCAN+rVV10 single point, 130 runs: from 9 s (50 atoms, 4 k-points) to 52 s (50 atoms, 2×2×2 k-mesh) on 16 vCPUs, summing to 33 min.", "r²SCAN+rVV10 single point, 2 runs (40 atoms, 4 k-points): 21 to 23 s each on 4 vCPUs (AMD EPYC).", "r²SCAN DFPT permittivity and Born charges with their ground state (10 atoms, 128 k-points, further k-points of its own for the field's response): 3.4 min on 4 vCPUs (Intel Xeon Platinum 8488C).", "phono3py and FourPhonon, phonon Boltzmann transport with three-phonon scattering and randomly sampled four-phonon processes, after a fit of force constants to given forces (10 atoms, 1,014 three-phonon q-points): 5.1 min on 16 vCPUs (AMD EPYC).", "Together these used 10 vCPU-hours."]}}